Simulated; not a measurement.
{"formula": "MgMnF5", "space_group": "P2_1/c", "property": "relaxed structure and formation energy", "method": {"name": "r²SCAN+U (U = 1.7 eV on Mn)", "program": "dft", "known_error": "On oxides and halides with a U in our tests, it missed measured formation enthalpies by 0.03 eV per atom and volumes by 1% on average. Its competing phases and elements may have used any of our builds. Put on one zero, their energies agreed within 0.13 meV per atom in nine of ten, but about one magnetic run in fifty ended in another state."}, "notes": ["The hull is built from a list of measured and predicted phases of these elements, in the same method. Most of those were relaxed by a learned potential and then loosely by DFT, which in a few left the potential's cell as it was.", "The energies of the metals with a U, and of O₂, F₂ and Cl₂, each have a shift that is fitted to measured formation enthalpies.", "In our tests on fluorides of Cr and Co, the method favoured the metal's higher valence by about 0.2 eV per metal atom, which bears on the energy above the hull.", "A label such as F1 counts that element's sites, in the structure's order.", "The formation energy is relative to hcp Mg, Mn's fitted energy and F₂'s fitted energy.", "In our tests on five chlorides and bromides, the gap in r²SCAN with a U was up to 1.5 eV too narrow. We have tested no fluoride, whose gap may be several eV too narrow.", "r²SCAN+U can choose the wrong magnetic order, or give one to a crystal that really has none."], "caution": "Some of these results are doubtful; see the notes after them.", "values": {"formation_energy_eV_per_atom": -3.2, "energy_above_hull_meV_per_atom": 35, "band_gap_eV": 2.34, "gap_is_direct": false, "least_direct_gap_eV": 2.36, "density_g_per_cm3": 3.4, "volume_Å3_per_atom": 12.17, "magnetic_order": "antiferromagnetic", "kind_of_order_is_decided_in_this_method": true, "net_moment_μB_per_formula_unit": 0.0, "dimensions_of_bonding": 3, "is_polar": false, "nearest_neighbours_Å": {"Mn–F": 1.81, "Mg–F": 1.95}, "neighbours": {"Mg": "6 F at 1.95 to 2.09 Å [MgF₆ octahedron, angles 74 to 113°]", "Mn": "6 F (4 at 1.81 to 1.89 and 2 at 2.12 to 2.17 Å) [MnF₆ octahedron, uneven bonds, angles 78 to 101°]", "F1, F4 and F5": "1 Mn at 1.81 to 1.88 Å and 1 Mg at 1.95 to 1.97 Å", "F2": "1 Mn at 1.89 Å and 2 Mg at 2.04 and 2.09 Å", "F3": "1 Mg at 2.00 Å and 2 Mn at 2.12 and 2.17 Å"}, "shortest_distances_of_other_pairs_Å": {"Mg–Mn": 3.17, "Mg–Mg": 3.31, "Mn–Mn": 3.87}, "lowest_mixture_of_other_formulas": [{"formula": "MnF3", "space_group": "C2/c", "share_of_atoms": 0.571, "formation_energy_eV_per_atom": -2.774, "structure_is_from": "the Materials Project"}, {"formula": "MgF2", "space_group": "P4_2/mnm", "share_of_atoms": 0.429, "formation_energy_eV_per_atom": -3.849, "structure_is_from": "the Materials Project"}], "energy_above_that_mixture_meV_per_atom": 35}, "structure": {"cell": {"a": 4.996, "b": 9.399, "c": 7.727, "beta": 110.07}, "sites": [["Mg", "4e", 0.0246, 0.013, 0.2187], ["Mn", "4e", 0.3886, 0.24, 0.6282], ["F", "4e", 0.0881, 0.1183, 0.6225], ["F", "4e", 0.1381, 0.1111, 0.0108], ["F", "4e", 0.3049, 0.16, 0.3583], ["F", "4e", 0.3084, 0.6388, 0.3479], ["F", "4e", 0.3664, 0.6027, 0.7492]], "relaxed_in": "r²SCAN+U (U = 1.7 eV on Mn)", "before_relaxation": {"source": "a calculated one from the Materials Project", "space_group": "P2_1/c", "cell": {"a": 5.096, "b": 9.589, "c": 7.812, "beta": 109.98}, "sites": [["Mg", "4e", 0.0231, 0.0107, 0.2284], ["Mn", "4e", 0.3877, 0.2438, 0.6139], ["F", "4e", 0.0943, 0.1162, 0.6078], ["F", "4e", 0.1335, 0.1085, 0.001], ["F", "4e", 0.2997, 0.1641, 0.3441], ["F", "4e", 0.3125, 0.6313, 0.3539], ["F", "4e", 0.3614, 0.6058, 0.7739]]}}, "notes_on_the_results": {"notes": ["DFT reaches this structure both by itself and after a learned potential has taken the relaxation's first steps. No distortion of lower symmetry was looked for, except any that an order of spins or orbitals brings, so the crystal may be unstable against one.", "Through its 6 F, Mg shares edges with 1 Mg and 1 Mn, and corners with 5 Mn. Through its 6 F, Mn shares an edge with 1 Mg, and corners with 5 Mg and 2 Mn (Mn–F–Mn 129°).", "Another structure of this formula, one from the Materials Project in space group P-1, lies 1 meV per atom below the crystal, which counts as a tie, and its volume is about 2% larger.", "Occupations of the d shells' natural orbitals, out of 1 for each spin, with U = 1.7 eV on Mn: Mn, majority 0.99 × 4, 0.34 and minority 0.21, 0.12, 0.09, 0.06 × 2.", "The electrons with a U may settle in several states, and this is the lowest that a search found in this cell.", "The band gap is indirect, from the zone-boundary point k = (0, 0.5, 0.5) to the zone-boundary point k = (0.5, 0, 0). The least direct gap lies at the zone-boundary point k = (0.5, 0, −0.5). Here k is in the reciprocal axes of the conventional cell."]}, "run_times": {"relaxation_and_ground_state": ["The learned potential PET-OMat, first guess at the structure, which DFT may not use (28 atoms): 13 s on 4 vCPUs (AMD EPYC).", "r²SCAN+U single point, 25 runs (spin-polarised): from 8 s (28 atoms, 20 k-points, light settings) to 29 s (28 atoms, 108 k-points) on 16 vCPUs (AMD EPYC), summing to 6.1 min.", "r²SCAN+U search for the lowest filling of the orbitals, 3 runs (28 atoms, spin-polarised, light settings): from 28 s (12 k-points) to 48 s (6 k-points) on 4 vCPUs (AMD EPYC), summing to 2.0 min.", "r²SCAN+U relaxation, 2 runs (28 atoms, spin-polarised, 6 steps): 17 s (20 k-points) and 22 s (36 k-points) on 16 vCPUs (AMD EPYC).", "r²SCAN+U single point with band energies, 2 runs (28 atoms, 108 k-points, spin-polarised): 36 s (bands at 44 k-points) and 50 s (bands at 106 k-points) on 16 vCPUs (AMD EPYC).", "Together these used 2.3 vCPU-hours."]}}